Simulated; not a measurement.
{"formula": "RbSbS2", "space_group": "P-1", "property": "point defect", "of": {"defect": "F on S's site", "site": ["S", "2i", 0.3285, 0.983, 0.3665]}, "method": {"name": "HSE06 supercell at one k-point, with the atoms held where r²SCAN+rVV10 left them after a search in PBEsol, and corrected for its size", "program": "VASP 6.6.1, with our DFT code for the band gap and the permittivities, and pydefect 0.10.1 for the correction"}, "notes": ["Charges from +1 to −1 were calculated, in a supercell of 48 atoms whose images lie 10.2 Å apart. There, at one mean-value k-point, away from Γ, VASP relaxed 15 defect structures with PBEsol, and then, with r²SCAN+rVV10, the best at each charge that the defect held. A relaxation stops, often at its first step in the second functional, once it is predicted to gain under 4 meV more in the first or 8 meV in the second, and that gain is counted. One that runs out of steps may have up to 50 meV left. The size correction (after Kumagai and Oba) uses a static permittivity of 6 to 46 by axis. Of three sites it is on the one that is lowest at a charge of +1, by 0.11 and 0.11 eV in PBEsol. Its other charges were started only there, and on another site its levels may differ. Of the four sites that S has, only three were calculated.", "VASP then ran HSE06 on three of the defect's structures and on the perfect cell, with the atoms held. Those are the states that were stable in r²SCAN or might become so, and the hybrid hasn't tested any other charge. The valence-band top is the perfect cell's highest level, moved by r²SCAN's step from its k-point to the true top, and the gap of 2.7 eV is HSE06's by our DFT code. These values leave out spin–orbit coupling, which hardly changes the ground state's gap.", "Only the nearest neighbours are listed, so longer bonds may be left out.", "The remaining notes are on the crystal's structure and ground state.", "A measured crystal that otherwise matches it is reported with a distortion to a lower symmetry, which the calculated one lacks.", "The gap in r²SCAN+rVV10 is typically 20 to 30% too narrow, by our tests."], "caution": "Some of these results are doubtful; see the notes after them.", "values": {"host_band_gap_eV": 2.69, "stable_charges": [1, -1], "transition_levels": [{"charges": "+1/-1", "above_valence_band_eV": 1.71, "below_conduction_band_eV": 0.99}]}, "structure": {"cell": {"a": 6.45, "b": 6.467, "c": 12.095, "alpha": 101.11, "beta": 99.47, "gamma": 103.97}, "sites": [["Rb", "2i", 0.1702, 0.4361, 0.3466], ["Rb", "2i", 0.2118, 0.8907, 0.0778], ["Sb", "2i", 0.2843, 0.9877, 0.5868], ["Sb", "2i", 0.3051, 0.4161, 0.8463], ["S", "2i", 0.2611, 0.0235, 0.8179], ["S", "2i", 0.2915, 0.3754, 0.6239], ["S", "2i", 0.3056, 0.4226, 0.0922], ["S", "2i", 0.3285, 0.983, 0.3665]], "relaxed_in": "r²SCAN+rVV10", "starting_structure": "a calculated one from the Materials Project"}, "ground_state": {"method": "r²SCAN+rVV10", "program": "our DFT code", "energy_above_hull_meV_per_atom": 0, "magnetic_order": "none"}, "notes_on_the_results": {"notes": ["As the Fermi level rises through the gap, the defect's charge goes from +1 to −1. (+1/−1) lies 1.71 eV above the valence-band top and 0.99 eV below the conduction-band bottom. It takes more than one electron at once (negative U), and there the charge 0 lies 0.25 eV higher.", "Counting from the valence-band top, the study from r²SCAN+rVV10's energies, in the same gap, has (+1/−1) at 1.64 eV.", "At a charge of +1, it has 1 Sb at 2.01 Å and 3 Rb at 2.99 to 3.35 Å, where S had 2 Sb at 2.42 to 2.72 Å and 3 Rb at 3.35 to 3.38 Å (of which 1 Sb is now 3.36 Å away), and lies 0.4 Å off the site. At a charge of −1, it has 1 Sb at 2.14 Å and 3 Rb at 2.85 to 3.51 Å, where S had 2 Sb at 2.42 to 2.72 Å and 3 Rb at 3.35 to 3.38 Å (of which 1 Sb is now 3.29 Å away), and lies 0.7 Å off the site, and one Rb atom has moved 1.0 Å towards the defect's site.", "HSE06 often makes so wide a gap too narrow, by a few tenths of an eV or, in the widest, by over 2 eV, so levels may lie further from one edge or both than is given, and one just inside the true gap may be missed.", "The remaining notes are on the crystal's structure and ground state.", "Only estimates put some other structures of this formula higher, so one may still be lower. They rest partly on a stored DFT result in our DFT code's r²SCAN, shifted by a fit to the scale of our DFT code's r²SCAN+rVV10, and partly on a structure that a learned potential relaxed, and DFT didn't."], "on_the_method": {"known_error": "Twenty donors' levels were 0.13 eV from measured ones on average, but the eight deeper than 0.1 eV were 0.3 off and the worst 1.2."}}, "run_times": {"this_property": ["Our DFT code, r²SCAN single point (16 atoms, 24 k-points): 12 s on 4 vCPUs (AMD EPYC).", "Our DFT code, r²SCAN single point (16 atoms, 100 k-points): 13 s on 16 vCPUs (AMD EPYC).", "Our DFT code, r²SCAN single point with band energies, 3 runs (16 atoms, 24 k-points): from 10 s (bands at 15 k-points) to 16 s (bands at 109 k-points) on 16 vCPUs (AMD EPYC), summing to 38 s.", "Our DFT code, HSE06 single point with band energies (16 atoms, 24 k-points, bands at 4 k-points): 2.9 min on 32 vCPUs (Intel Xeon).", "Our DFT code, r²SCAN single point with band energies (16 atoms, 50 k-points, bands at 4 k-points): 7 s on 16 vCPUs (AMD EPYC).", "Our DFT code, r²SCAN DFPT Γ-point phonons, permittivity and Born charges with their ground state (16 atoms, 40 k-points, further k-points of its own for the field's response): 43 s on 16 vCPUs (AMD EPYC).", "Our DFT code, r²SCAN DFPT Γ-point phonons with their ground state (16 atoms, 160 k-points): 4.2 min on 16 vCPUs (Intel Xeon).", "pydefect, finite-size charge corrections, 15 runs: 2 to 4 s each on 4 vCPUs, summing to 34 s.", "Its runs, timed or not, include those on the perfect crystal, and the semilocal search for the defect's structures."]}}